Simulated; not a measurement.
{"formula": "Ag3CuS2", "space_group": "P1", "property": "lattice thermal conductivity", "of": {"temperature_K": 300}, "method": {"name": "harmonic phonons by finite displacements in r²SCAN", "program": "Our DFT code for the forces and phonopy 4.13 for the interpolation, with our own scripts for the force constants and sums", "known_error": "In our tests of r²SCAN, 11 of 136 crystals with a measured structure had an imaginary mode, and in 7 crystals whose lowest mode was at 20i to 73i cm⁻¹, VASP's lay within 9 cm⁻¹ of it."}, "notes": ["Wavevectors q are in the reciprocal axes of the conventional cell.", "The remaining notes are on the crystal's structure and ground state.", "r²SCAN puts Cu's and Ag's filled d levels too high, so such a compound's gap is typically 0.6 to 1.1 eV too narrow, and can close."], "caution": "Some of these results are doubtful; see the notes after them.", "values": {"conductivity_W_per_m_K": null}, "structure": {"cell": {"a": 4.632, "b": 4.534, "c": 6.257, "alpha": 82.75, "beta": 88.94, "gamma": 74.17}, "sites": [["Ag", "1a", 0, 0, 0], ["Ag", "1a", 0.2125, 0.4953, 0.3702], ["Ag", "1a", 0.6902, 0.9573, 0.601], ["Cu", "1a", 0.5196, 0.5183, 0.9862], ["S", "1a", 0.2636, 0.753, 0.7049], ["S", "1a", 0.7805, 0.3172, 0.2732]], "relaxed_in": "r²SCAN", "starting_structure": "a calculated one from the Alexandria database"}, "ground_state": {"method": "r²SCAN", "program": "our DFT code", "energy_above_hull_meV_per_atom": 32, "magnetic_order": "none"}, "notes_on_the_results": {"notes": ["No conductivity was calculated, since the Boltzmann equation needs every phonon to be real.", "There are imaginary modes at 1 of the 8 wavevectors that were calculated. The lowest calculated mode is 10i cm⁻¹ at q = (1/2, 1/2, 0). It has 78% of its kinetic energy on Ag and 13% on Cu. Ag moves furthest. So the crystal would probably distort at 0 K, unless zero-point motion prevents it. Heat can make such a structure stable, which harmonic phonons can't show.", "The remaining notes are on the crystal's structure and ground state.", "Another structure of this formula, one from the Materials Project in space group I4_1/a, lies 20 meV per atom below the crystal."]}, "run_times": {"this_property": ["Our DFT code, r²SCAN single point, 163 runs: from 13 s (6 atoms, 480 k-points) to 65 s (12 atoms, 240 k-points) on 16 vCPUs, summing to 94 min.", "Our DFT code, r²SCAN DFPT permittivity and Born charges with their ground state (6 atoms, 196 k-points, further k-points of its own for the field's response): 1.8 min on 16 vCPUs (Intel Xeon).", "phonopy, phonon spectrum and thermal properties from given force constants (6 atoms): 2 s on 4 vCPUs (Intel Xeon).", "phonopy, phonon density of states from given force constants (6 atoms): 2 s on 4 vCPUs (Intel Xeon).", "Together these used 26 vCPU-hours."]}}